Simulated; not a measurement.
{"formula": "Rb2MgNp3O12", "space_group": "R-3m", "property": "refractive index and optical absorption", "method": {"name": "r²SCAN by independent particles, moved to HSE06's gap, without excitons, local fields, phonons or spin–orbit coupling", "program": "dft", "known_error": "We have no test on magnets, and in our tests on 54 other crystals with direct gaps over 1.2 eV, it missed the refractive index measured below the gap by 3% on average."}, "notes": ["Spin–orbit coupling, which is left out, splits a partly filled f shell, and may change the gap and this spectrum markedly.", "The onsets share the error of HSE06's gap. We have no test on such magnets, and in our tests on four magnetic dioxides of actinides HSE06 missed the measured gap by 0.3 eV on average.", "Coordinates of k are in the reciprocal axes of the conventional cell.", "The remaining notes are on the crystal's structure and ground state.", "A partly filled 5f shell has several states in r²SCAN, and a calculation can end in one that is up to 0.1 eV per atom above the lowest, with another gap and another ranking of the magnetic orders.", "The ground state's moments on neptunium are the spins alone, without the orbital moments that spin–orbit coupling brings. The real moments on neptunium, and their order, may be quite different, or they may vanish.", "r²SCAN puts the filled 5f levels of neptunium too high and the empty ones too low, so the real gap may be much wider than r²SCAN's, as it was by 1.5 to 2 eV in our tests of three dioxides.", "The ground state's two gaps alone don't show whether spin–orbit coupling has inverted the bands.", "With spin–orbit coupling a gap in r²SCAN is usually too narrow, unless the bands are inverted, so it needn't be nearer the real one than the gap without.", "r²SCAN can choose the wrong magnetic order, or give one to a crystal that really has none."], "caution": "Some of these results are doubtful; see the notes after them.", "values": {"refractive_index_at_long_wavelengths": 1.96, "electronic_permittivity": 3.86, "refractive_index_at_589_nm": 2.03, "refractive_index_at_589_nm_by_polarisation": {"across c": 2.06, "along c": 1.96}, "birefringence_at_long_wavelengths": 0.077, "birefringence_at_589_nm": 0.117, "abbe_number": 18, "onset_of_direct_absorption_at_1_per_μm_eV": 2.89, "onset_above_band_gap_eV": 0.01, "onset_of_direct_absorption_at_10_per_μm_eV": 4.23, "direct_absorption_at_589_nm_per_μm": 0, "efficiency_of_an_ideal_solar_cell_0.5_μm_thick_by_direct_absorption_percent": 1.8}, "structure": {"cell": {"a": 7.87, "c": 17.439}, "sites": [["Rb", "6c", 0, 0, 0.3738], ["Mg", "3a", 0, 0, 0], ["Np", "9d", 0.5, 0, 0.5], ["O", "18h", 0.126, 0.874, 0.9349], ["O", "18h", 0.1293, 0.8707, 0.1934]], "relaxed_in": "r²SCAN", "starting_structure": "a calculated one from the Alexandria database"}, "ground_state": {"method": "r²SCAN", "program": "dft", "energy_above_hull_meV_per_atom": 44, "magnetic_order": "ferromagnetic", "kind_of_order_is_decided_in_this_method": false}, "notes_on_the_results": {"notes": ["Every transition is moved up by 2.29 eV, which makes the least direct gap 2.89 eV, as in HSE06. That is also its band gap, to within 0.02 eV.", "The transition across r²SCAN's least direct gap, at the zone-boundary point k = (0, 0.5, 1), is forbidden or nearly so: its Kane energy 2|p|²/m is under 0.01 eV. No transition at that point up to 3.0 eV higher has a mean Kane energy of 1 eV.", "Some polarisation reaches 1 per μm at 2.89 eV, but from 3.01 to 3.88 eV none does, and only at 4.39 eV do they all. By axis, it is first reached at 2.89 eV across c and 4.32 eV along c. In between, the strongest absorption falls back to 0.00 per μm, at 3.12 eV.", "Up to 10 eV, the mean ε₂, smoothed by 0.1 eV, has peaks of 4.7 at 4.8 eV and 3.6 at 7.8 eV.", "Sunlight (AM1.5G) offers 2.5 mA/cm² above the band gap of 2.88 eV, of which a film 500 nm thick on a mirror, with no reflection at its front, absorbs 0.8. With only the radiative loss of a perfect absorber with that gap, a film's efficiency would be 1.8%. That is as uncertain as the absorption near the edge.", "The shift exceeds the gap that it corrects, so the strength of the absorption near the edge is uncertain. Where that absorption is strong, the index is uncertain too, even at long wavelengths. In a magnet one shift for all transitions is crude, and those within an ion's own shell, which colour many such crystals, are missing. Its magnetic order, with its orbitals, has less symmetry than the given structure, and so adds to any difference between polarisations. Domains, or warmth, would average that part out. With Np, spin–orbit coupling could lower the edge by anything from almost nothing to about 1.2 eV, and no value from this spectrum is corrected for that. If p, d or f levels of Np form a band edge, spin–orbit coupling mixes them, which can brighten a weak or forbidden transition, though not one that parity forbids, and can shrink the spread between polarisations. r²SCAN misplaces the f levels of Np, so the transitions from or to them are unreliable.", "The order of its spins splits polarisations that the given structure makes alike, so the spread of the onsets is unsure, and the birefringence may owe something to that order.", "A weaker band lies below the main absorption, and the onset at 1 per μm may be either's.", "The remaining notes are on the crystal's structure and ground state.", "The magnetic order is undecided, since the lowest states are too close to rank with confidence.", "In its magnetic order, a distortion strains the crystal by up to 0.8% and shifts atoms by up to 0.10 Å, which is averaged out in the structure that is given."]}, "run_times": {"this_property": ["HSE06 single point with band energies, 2 runs (18 atoms, 3×3×3 k-mesh, bands at 6 k-points, spin-polarised): 5.3 to 7.0 min each on 16 vCPUs (Intel Xeon).", "PBEsol+U single point, 2 runs (18 atoms, 2×2×2 k-mesh, spin-polarised): 20 to 28 s each on 4 vCPUs (Intel Xeon).", "PBEsol+U search for the lowest filling of the orbitals (18 atoms, 2×2×2 k-mesh, spin-polarised, light settings): 73 s on 4 vCPUs (Intel Xeon).", "r²SCAN single point with independent-particle optics, 2 runs (18 atoms, 5×5×5 k-mesh, spin-polarised): 48 s (1 k-point for the optics, 61 empty bands) and 5.6 min (99 empty bands, k·p interpolation between the k-points) on 16 vCPUs.", "Together these used 5.1 vCPU-hours."]}}